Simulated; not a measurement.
{"material": "amorphous SiO₂/largely crystalline HfO₂ with an oxide layer of Sn", "family": "dipole layers between amorphous silica and largely crystalline hafnia", "design": {"dopant": "Sn", "codopant": null, "share": 50}, "added_cations_1e14_per_cm2": {"Sn": 7.26}, "method": "Learned potentials made this structure. NEP89 quenched the two films, and PET-MAD relaxed them, and then, with every mass set to 25 u, melted the middle of the stack at 5000 K, held it at 3200 K for 4.5 ps, cooled it to 1400 K in 9 ps and then to 100 K, and relaxed it. r²SCAN at 500 eV (PAW, Γ point, dipole correction) then relaxed it for up to 12 steps, towards 0.12 eV/Å. Atoms tagged 0 stayed where the potentials put them, and those tagged 2 moved as one body. The undoped stacks' and crystalline oxides' values were calculated beforehand in the DFT code, with the same PAW files. A threshold shift is the vacuum step of a blank, which is the same stack with a layer of HfO₂, less this stack's.", "check_against_measurements": "This method missed its check: for six elements, differences between mean shifts were 0.32 V off, where 0.25 was allowed and predicting no change gives 0.44. That supports a large change's direction, and not its size. The other quantities are unchecked. No measured shift was compared for Sn.", "limits": "There is no silicon channel, gate metal or fixed charge, and the layer was put at the interface by hand. The potentials have no explicit long-range electrostatics. PET-MAD's energies favour large dipoles more than r²SCAN's do, so it probably exaggerates differences between layers. The slab's free faces can set its gap. The melt's height is fixed by an assumed volume for each oxide, which the added thickness mostly repeats.", "note": "This is one small glass. Its step scatters from glass to glass by 0.6 to 1.2 V, depending on the layer, so only the mean of many is a prediction. A state's shares are as the DFT code divides it among the atoms, and another division would give other shares.", "zero_of_the_shifts": "The blank only adds HfO₂ to HfO₂, which should shift nothing, yet its vacuum step lies 0.26 ± 0.05 V from that of the stack with no layer, for an unknown cause. So the zero of these shifts is unsure by about that much, and those from the blank were mostly more negative than the measured ones. This layer's mean shift is negative from the blank and positive from the stack with no layer, so the calculation doesn't show which way it moves a threshold.", "threshold_shift_of_all_cells_V": {"mean": -0.005, "standard_error": 0.066, "cells": 121, "mean_from_the_stack_with_no_layer": 0.246}, "r2SCAN": {"vacuum_step_hafnia_less_silica_eV": -0.263, "slab_gap_eV": 1.528, "highest_filled_state_shares": {"Si": 0.0, "O": 0.95, "Hf": 0.05, "Sn": 0.0}, "lowest_empty_state_shares": {"Si": 0.05, "O": 0.54, "Hf": 0.0, "Sn": 0.42}, "threshold_shift_V": -1.603, "largest_force_left_eV_per_angstrom": 0.915, "dopants": {"Sn": {"effective_coordination_number": 4.76, "oxygen_bond_angstrom": 2.022, "share_of_its_oxygens_on_Si": 0.53, "share_of_its_oxygens_on_Hf": 0.4}}, "Si_O_Si_bridges": 38, "oxygens_on_one_Si": 20, "O_O_bonds": 0}, "structure_from_the_learned_potentials": {"cell_angstrom": [10.5, 10.5, 30.0], "elements": "Si O O O O Si O Si O O O O O O O O Si O O O O Si Si O Si Si Si Si O O O O O O O O O Si O O O Si Si O O O Si O Si Si Si Si O O Si O O O O O O O Si Si O O Si Si O Si O O O O O O O Hf O O O O O O Hf Hf Hf Hf Hf Hf Hf O O Hf Hf Hf Hf Hf Hf Hf Hf Hf Hf O O O O O Hf O O O Hf O O Hf O O O O O O O O O O O O O Hf O O Hf O O O O O Hf O O O O O Sn O O O O O O Sn Sn O O Sn O O O O O O O Sn Sn O Sn Sn", "tags": "000001100110010111111111100010001000000110111110011101001001010011111110221112121112121112222121111112212212211121221112221222122211222211122112111111111111111111111111", "positions_angstrom": [[9.438, 1.567, 7.626], [3.667, 6.087, 7.786], [10.252, 8.343, 6.006], [7.912, 2.169, 7.779], [0.241, 3.894, 8.907], [4.499, 6.909, 13.362], [4.51, 0.092, 18.516], [0.986, 3.529, 7.534], [6.335, 0.138, 7.541], [10.206, 7.147, 14.712], [6.014, 9.991, 13.93], [3.45, 8.221, 9.309], [4.907, 9.695, 5.649], [0.962, 1.892, 11.332], [9.073, 8.654, 8.505], [3.969, 8.454, 13.632], [9.45, 8.152, 15.738], [7.197, 2.181, 11.667], [1.081, 5.452, 10.822], [5.989, 2.682, 14.285], [5.695, 6.815, 12.251], [6.298, 6.236, 10.868], [7.55, 9.801, 14.385], [10.228, 9.497, 15.935], [10.261, 4.988, 9.982], [6.342, 1.71, 7.896], [2.511, 9.424, 8.719], [1.383, 8.343, 6.209], [0.668, 9.867, 12.831], [2.467, 2.821, 7.656], [5.47, 8.047, 7.589], [5.261, 2.635, 7.08], [8.388, 5.268, 15.106], [9.355, 0.16, 6.845], [1.267, 4.969, 6.86], [10.402, 2.577, 6.77], [9.43, 6.233, 9.246], [3.481, 10.419, 6.06], [10.253, 1.352, 9.02], [1.7, 10.24, 9.872], [5.208, 6.359, 9.714], [2.72, 5.62, 6.539], [4.115, 0.675, 17.058], [9.244, 4.171, 10.939], [5.979, 2.218, 9.414], [3.235, 6.084, 12.77], [1.783, 5.012, 16.686], [7.583, 8.795, 6.26], [6.082, 9.27, 6.725], [6.126, 3.048, 10.804], [4.423, 9.874, 14.243], [8.925, 7.658, 9.806], [2.229, 6.995, 5.775], [9.58, 0.288, 11.04], [9.071, 9.065, 6.916], [2.196, 9.582, 5.49], [8.454, 9.595, 13.044], [1.453, 8.596, 7.815], [3.56, 4.339, 5.872], [7.472, 7.284, 10.431], [3.37, 10.364, 7.701], [9.775, 8.261, 11.079], [4.518, 7.212, 8.598], [3.714, 2.834, 6.559], [7.858, 8.392, 15.213], [0.01, 4.882, 13.45], [9.76, 9.519, 12.119], [9.949, 5.52, 14.828], [5.104, 6.298, 14.707], [0.512, 0.749, 10.268], [2.39, 3.09, 13.234], [3.457, 1.497, 5.63], [0.288, 9.763, 22.483], [3.792, 1.989, 22.691], [8.984, 5.866, 20.65], [7.282, 0.776, 18.845], [5.598, 5.882, 20.645], [7.291, 0.517, 24.072], [5.356, 1.8, 16.989], [7.287, 9.762, 22.485], [1.984, 3.372, 20.796], [7.308, 8.466, 18.998], [8.903, 3.333, 20.861], [5.539, 6.923, 24.503], [7.272, 4.702, 20.386], [3.79, 0.515, 24.071], [8.894, 2.118, 19.136], [7.307, 9.936, 20.383], [1.862, 2.266, 18.78], [2.039, 8.354, 22.968], [9.04, 3.107, 22.987], [9.038, 4.481, 24.457], [2.041, 1.667, 24.507], [7.296, 6.27, 16.541], [5.54, 8.353, 22.967], [0.34, 9.987, 20.334], [0.32, 4.72, 20.38], [3.83, 4.538, 20.303], [5.578, 7.266, 19.177], [1.9, 7.294, 19.046], [3.805, 9.823, 20.331], [7.288, 5.773, 24.082], [3.789, 5.774, 24.081], [5.505, 0.577, 20.764], [9.038, 6.922, 24.503], [5.538, 9.728, 24.434], [6.159, 4.57, 16.486], [2.037, 4.481, 24.456], [5.54, 3.105, 22.988], [3.745, 8.201, 19.016], [3.86, 2.796, 19.197], [10.445, 0.946, 18.175], [0.289, 5.773, 24.081], [2.078, 4.11, 17.949], [3.787, 4.513, 22.502], [0.29, 0.517, 24.071], [9.761, 2.0, 13.507], [7.146, 3.297, 18.87], [0.296, 8.604, 18.883], [0.288, 4.515, 22.501], [5.539, 4.482, 24.456], [7.29, 4.515, 22.501], [2.002, 8.632, 20.841], [0.29, 1.992, 22.692], [9.042, 9.726, 24.436], [2.038, 6.923, 24.501], [8.667, 2.496, 16.843], [3.789, 7.237, 22.686], [0.288, 7.236, 22.684], [9.04, 8.352, 22.968], [2.952, 4.651, 15.567], [4.371, 5.556, 18.553], [2.041, 3.106, 22.987], [9.04, 1.665, 24.509], [7.289, 7.236, 22.685], [7.291, 1.991, 22.693], [9.084, 8.612, 20.842], [9.152, 0.618, 20.515], [9.081, 7.306, 19.216], [5.542, 1.666, 24.51], [2.04, 9.728, 24.436], [2.064, 0.571, 20.041], [5.532, 8.599, 20.826], [3.784, 9.762, 22.483], [6.854, 2.726, 16.07], [2.302, 6.563, 17.078], [6.587, 4.628, 10.837], [2.699, 1.365, 17.192], [0.219, 6.084, 18.867], [4.675, 2.979, 11.539], [0.052, 3.277, 19.025], [4.309, 2.518, 13.386], [9.862, 0.928, 16.215], [0.314, 4.917, 16.056], [9.06, 7.278, 17.05], [4.341, 5.75, 16.521], [5.623, 7.262, 17.036], [2.195, 5.872, 20.424], [1.038, 1.413, 15.307], [3.576, 0.63, 13.499], [7.432, 5.976, 18.575], [5.606, 3.366, 20.891], [7.968, 0.576, 15.298], [1.156, 1.282, 13.383], [5.632, 1.921, 19.272], [4.206, 10.107, 15.828], [1.739, 4.917, 12.585], [9.098, 2.442, 11.783]]}, "structure_after_r2SCAN": {"cell_angstrom": [10.5, 10.5, 30.0], "elements": "Si O O O O Si O Si O O O O O O O O Si O O O O Si Si O Si Si Si Si O O O O O O O O O Si O O O Si Si O O O Si O Si Si Si Si O O Si O O O O O O O Si Si O O Si Si O Si O O O O O O O Hf O O O O O O Hf Hf Hf Hf Hf Hf Hf O O Hf Hf Hf Hf Hf Hf Hf Hf Hf Hf O O O O O Hf O O O Hf O O Hf O O O O O O O O O O O O O Hf O O Hf O O O O O Hf O O O O O Sn O O O O O O Sn Sn O O Sn O O O O O O O Sn Sn O Sn Sn", "tags": "000001100110010111111111100010001000000110111110011101001001010011111110221112121112121112222121111112212212211121221112221222122211222211122112111111111111111111111111", "positions_angstrom": [[9.438, 1.567, 7.626], [3.667, 6.087, 7.786], [10.252, 8.343, 6.006], [7.912, 2.169, 7.779], [0.241, 3.894, 8.907], [4.714, 6.319, 13.41], [5.108, -0.908, 18.604], [0.986, 3.529, 7.534], [6.335, 0.138, 7.541], [10.799, 6.328, 14.728], [6.492, 9.168, 13.959], [3.45, 8.221, 9.309], [4.907, 9.695, 5.649], [0.862, 1.986, 11.296], [9.073, 8.654, 8.505], [4.26, 7.87, 13.696], [9.972, 7.326, 15.724], [7.581, 2.162, 11.513], [1.306, 5.295, 10.698], [6.507, 1.802, 14.3], [5.899, 6.358, 12.292], [6.387, 6.085, 10.793], [8.02, 9.057, 14.407], [10.784, 8.668, 15.933], [10.322, 5.027, 9.972], [6.342, 1.71, 7.896], [2.511, 9.424, 8.719], [1.383, 8.343, 6.209], [1.008, 9.701, 12.676], [2.467, 2.821, 7.656], [5.47, 8.047, 7.589], [5.261, 2.635, 7.08], [9.09, 4.355, 15.12], [9.355, 0.16, 6.845], [1.267, 4.969, 6.86], [10.402, 2.577, 6.77], [9.43, 6.233, 9.246], [3.481, 10.419, 6.06], [10.253, 1.352, 9.02], [1.767, 10.327, 9.847], [5.212, 6.399, 9.75], [2.72, 5.62, 6.539], [4.704, -0.312, 17.148], [9.327, 4.388, 11.07], [5.985, 2.094, 9.461], [3.408, 5.536, 12.802], [2.543, 3.786, 16.428], [7.583, 8.795, 6.26], [6.082, 9.27, 6.725], [6.31, 2.901, 10.853], [4.897, 9.235, 14.294], [8.95, 7.641, 9.797], [2.229, 6.995, 5.775], [9.756, 0.035, 11.02], [9.071, 9.065, 6.916], [2.196, 9.582, 5.49], [8.91, 9.148, 13.084], [1.453, 8.596, 7.815], [3.56, 4.339, 5.872], [7.502, 7.242, 10.425], [3.37, 10.364, 7.701], [9.994, 8.038, 10.99], [4.518, 7.212, 8.598], [3.714, 2.834, 6.559], [8.465, 7.644, 15.117], [0.422, 4.185, 13.21], [10.071, 9.29, 12.022], [10.592, 4.714, 14.723], [5.287, 5.543, 14.686], [0.498, 0.748, 10.259], [2.668, 2.494, 13.067], [3.457, 1.497, 5.63], [0.927, 8.697, 22.56], [4.431, 0.923, 22.768], [9.673, 4.839, 20.727], [7.91, -0.272, 18.926], [6.241, 4.834, 20.677], [7.93, -0.549, 24.149], [5.94, 0.83, 17.099], [7.926, 8.697, 22.562], [2.648, 2.358, 20.86], [7.949, 7.387, 19.096], [9.524, 2.283, 20.959], [6.178, 5.858, 24.58], [7.939, 3.658, 20.499], [4.429, -0.551, 24.147], [9.506, 1.085, 19.259], [7.938, 8.88, 20.46], [2.478, 1.218, 18.868], [2.678, 7.288, 23.044], [9.679, 2.041, 23.064], [9.677, 3.415, 24.533], [2.68, 0.601, 24.584], [8.054, 5.111, 16.721], [6.179, 7.288, 23.044], [0.989, 8.903, 20.425], [0.973, 3.71, 20.465], [4.501, 3.494, 20.384], [6.213, 6.219, 19.22], [2.569, 6.204, 19.002], [4.431, 8.76, 20.396], [7.928, 4.707, 24.159], [4.428, 4.708, 24.158], [6.131, -0.479, 20.834], [9.678, 5.857, 24.579], [6.177, 8.662, 24.511], [6.791, 3.532, 16.453], [2.676, 3.415, 24.533], [6.179, 2.04, 23.065], [4.392, 7.152, 19.005], [4.474, 1.804, 19.229], [11.044, -0.055, 18.26], [0.928, 4.707, 24.157], [2.551, 2.876, 17.689], [4.426, 3.448, 22.579], [0.929, -0.549, 24.147], [9.824, 1.687, 13.56], [7.756, 2.261, 19.01], [0.982, 7.546, 18.922], [0.927, 3.449, 22.578], [6.178, 3.416, 24.533], [7.929, 3.45, 22.578], [2.654, 7.532, 20.88], [0.929, 0.926, 22.769], [9.681, 8.66, 24.512], [2.677, 5.857, 24.578], [9.221, 1.582, 16.986], [4.428, 6.171, 22.762], [0.927, 6.171, 22.761], [9.679, 7.286, 23.044], [3.88, 3.303, 15.471], [5.002, 4.523, 18.553], [2.68, 2.04, 23.064], [9.679, 0.6, 24.586], [7.928, 6.17, 22.761], [7.93, 0.925, 22.77], [9.751, 7.552, 20.902], [9.791, -0.448, 20.59], [9.765, 6.282, 19.276], [6.181, 0.6, 24.586], [2.679, 8.662, 24.513], [2.686, -0.492, 20.126], [6.143, 7.531, 20.876], [4.424, 8.696, 22.559], [7.433, 1.625, 16.025], [3.053, 5.31, 16.916], [6.625, 4.49, 10.602], [3.234, 0.264, 17.254], [0.871, 5.023, 18.864], [5.047, 2.765, 11.886], [0.695, 2.242, 19.176], [4.648, 2.101, 13.733], [10.426, 0.05, 16.369], [1.176, 3.939, 15.619], [9.638, 6.431, 17.052], [5.05, 4.772, 16.496], [6.42, 6.179, 17.052], [2.855, 4.82, 20.398], [1.373, 0.851, 15.322], [4.185, 0.107, 13.734], [8.171, 4.873, 18.685], [6.219, 2.312, 20.973], [8.416, -0.235, 15.452], [1.198, 1.054, 13.415], [6.248, 0.88, 19.349], [4.823, 9.172, 15.909], [2.112, 4.289, 12.158], [9.334, 2.72, 12.029]]}, "run_times": ["melt and quench of 2 cells with the learned potential PET-MAD, 64 runs (168 atoms): 2,210 to 6,397 s each on 4 vCPUs (AMD EPYC, Intel Xeon).", "r²SCAN relaxation, 126 runs (168 atoms): 108 to 1,826 s each on 16 vCPUs (AMD EPYC, Intel Xeon).", "HSE06 single point, 4 runs (168 atoms): 455 to 894 s each on 16 vCPUs (AMD EPYC, Intel Xeon)."]}